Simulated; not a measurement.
{"formula": "CaCrZr2N4", "space_group": "Cmcm", "property": "electric field gradients and quadrupole couplings", "method": {"name": "r²SCAN", "program": "dft", "known_error": "In our tests on 74 crystals, none a known magnet or with a U, 83 quadrupole couplings lay typically 10% from the measured ones, but small ones can be far off, and in four salts with nearly degenerate d orbitals Fe's Mössbauer splittings were mostly 1.6 to 3 times too large."}, "notes": ["The gradients are for atoms at rest. Vzz is the tensor's principal value of largest size. A coupling is the size of eQVzz/h, for the isotope's tabulated quadrupole moment Q (Stone, IAEA, INDC(NDS)-0833, 2021). A site's number counts its element's sites in the structure's order.", "The gradients are those of the magnetic state, whose order, uneven filling of the orbitals or slight distortion can give a site a gradient or an asymmetry that the structure's symmetry forbids. Where it makes a site's atoms differ, the largest is given. An NQR line leaves out the hyperfine field of that order, which would split it.", "The remaining notes are on the crystal's structure and ground state.", "r²SCAN can give a metal moments that are too large, or that the real one lacks, and can choose the wrong order."], "caution": "Some of these results are doubtful; see the notes after them.", "structure": {"cell": {"a": 3.234, "b": 11.148, "c": 11.208}, "sites": [["Ca", "4c", 0, 0.101, 0.25], ["Cr", "4c", 0, 0.8338, 0.25], ["Zr", "8f", 0, 0.3696, 0.0428], ["N", "4a", 0, 0, 0], ["N", "4c", 0, 0.4264, 0.25], ["N", "8f", 0, 0.2656, 0.616]], "relaxed_in": "r²SCAN", "starting_structure": "a calculated one from the Alexandria database"}, "values": {"sites": {"Ca": {"Vzz_1e21_V_per_m2": -1.59, "asymmetry": 0.99, "isotope": "43Ca", "quadrupole_coupling_size_MHz": 1.56, "highest_NQR_line_MHz": 0.3}, "Cr": {"Vzz_1e21_V_per_m2": -2.31, "asymmetry": 0.75, "isotope": "53Cr", "quadrupole_coupling_size_MHz": 8.38, "highest_NQR_line_MHz": 4.57}, "Zr": {"Vzz_1e21_V_per_m2": 3.09, "asymmetry": 0.32, "isotope": "91Zr", "quadrupole_coupling_size_MHz": 13.1, "highest_NQR_line_MHz": 3.86}, "N1": {"Vzz_1e21_V_per_m2": 1.98, "asymmetry": 0.07, "Vzz_axis": "at 84° to its shortest bond (to Zr)", "isotope": "14N", "quadrupole_coupling_size_MHz": 0.98, "highest_NQR_line_MHz": 0.753}, "N2": {"Vzz_1e21_V_per_m2": -0.44, "asymmetry": 0.61, "Vzz_axis": "along c", "isotope": "14N", "quadrupole_coupling_size_MHz": 0.219, "highest_NQR_line_MHz": 0.198}, "N3": {"Vzz_1e21_V_per_m2": -1.2, "asymmetry": 0.35, "Vzz_axis": "towards a neighbouring Cr", "isotope": "14N", "quadrupole_coupling_size_MHz": 0.594, "highest_NQR_line_MHz": 0.498}}}, "ground_state": {"method": "r²SCAN", "program": "dft", "energy_above_hull_meV_per_atom": 139, "magnetic_order": "antiferromagnetic"}, "notes_on_the_results": {"notes": ["By Löwdin's projections, N1's p orbital along the axis of Vzz holds 1.40 electrons, and the two across it 1.42 each on average; N2's p orbital along the axis of Vzz holds 1.44 electrons, and the two across it 1.40 each on average; N3's p orbital along the axis of Vzz holds 1.41 electrons, and the two across it 1.42 each on average. These counts move charge from anions to cations, so they compare only between sites with like neighbours, and to about 0.03 electron. In our tests an imbalance of under 0.2 electron followed the gradient poorly.", "At Ca, Cr and Zr, a coarser mesh of k-points may change the gradient by up to a quarter, or by 0.04 × 10²¹ V/m² where it is small.", "Where the asymmetry is near 1, Vzz's sign and axis say little.", "The remaining notes are on the crystal's structure and ground state.", "Without a U, r²SCAN may turn an insulating nitride with moments into a metal: in our tests HSE06 opened a gap of over 0.3 eV in 12 of 40 such metals."]}, "run_times": {"this_property": ["r²SCAN single point with electric field gradients, 2 runs (16 atoms, spin-polarised): 63 s (450 k-points) and 1.7 min (960 k-points) on 16 vCPUs (AMD EPYC).", "r²SCAN single point (16 atoms, 576 k-points, spin-polarised): 95 s on 16 vCPUs (AMD EPYC).", "Together these used 69 vCPU-minutes."]}}